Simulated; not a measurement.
{"formula": "Y5RuBi2", "space_group": "Pnma", "property": "Mössbauer parameters", "of": {"nucleus": "99Ru"}, "method": {"name": "r²SCAN+rVV10", "program": "dft", "known_error": "In our tests its isomer shifts missed 11 measured ones by 0.06 mm/s on average, of a range of 1.9."}, "notes": ["The parameters are for atoms at rest. Velocities are for the γ ray of 89.4 keV. The coupling is eQVzz, for the excited level's tabulated quadrupole moment Q of +231 mb (Stone, IAEA, INDC(NDS)-0833, 2021).", "The hyperfine field rests on the calculated magnetic order, leaves out its orbital and dipolar parts, which can be as large, and isn't given as a value. In our tests on two oxides, with parallel spins, it was 0.9 and 2.9 times the measured one.", "The isomer shift is against Ru metal, from the density at the nucleus by a straight line that is fitted to the measured shifts of 11 sites. Four of those are complex ions, which we calculated in salts of our own choice. We haven't compared this nucleus's calculated couplings with measured ones.", "Spin–orbit coupling is left out, which can move the gradients at and beside Bi. In our tests it moved some heavy elements' by next to nothing, and Bi's in Bi₂Se₃ by over half."], "caution": "Some of these results are doubtful; see the notes after them.", "values": {"sites": {"Ru": {"isomer_shift_mm_per_s": 0.33, "quadrupole_coupling_mm_per_s": 0.38, "Vzz_1e21_V_per_m2": 4.86, "asymmetry": 0.75, "Vzz_axis": "along b", "contact_hyperfine_field_T": null}}}, "structure": {"cell": {"a": 12.386, "b": 8.957, "c": 7.981}, "sites": [["Y", "4c", 0.003, 0.25, 0.0519], ["Y", "4c", 0.1912, 0.25, 0.6227], ["Y", "4c", 0.294, 0.25, 0.157], ["Y", "8d", 0.0661, 0.5394, 0.324], ["Ru", "4c", 0.0099, 0.25, 0.4284], ["Bi", "8d", 0.1722, 0.0076, 0.9315]], "relaxed_in": "r²SCAN+rVV10", "starting_structure": "a guess, made by putting other elements into another crystal's structure, and relaxing or resizing it with learned potentials"}, "ground_state": {"method": "r²SCAN+rVV10", "program": "dft", "energy_above_hull_meV_per_atom": 0, "magnetic_order": "ferromagnetic", "kind_of_order_is_decided_in_this_method": false}, "notes_on_the_results": {"notes": ["The run for the nuclei lost most of the crystal's weak moments, so its values aren't those of the magnetic state.", "At Ru the calculation gives a contact hyperfine field of zero.", "By Löwdin's projections, Ru's d orbitals hold 7.55 electrons, and dxy + dx²−y² − (dxz + dyz)/2 − dz² is −0.01, with z along the axis of Vzz. These counts move charge from anions to cations, so they compare only between sites with like neighbours, and to about 0.03 electron. A positive imbalance makes Vzz more positive, but uneven p orbitals, which aren't counted, often outweigh it.", "The remaining notes are on the crystal's structure and ground state.", "The magnetic order is undecided, since the lowest states are too close to rank with confidence. DFT often gives a metal weak moments that the real one lacks, so this one's may not be real.", "The moments vanish in a run with spin–orbit coupling, so the magnetic order that is given may exist only without it."]}, "run_times": {"this_property": ["r²SCAN+rVV10 single point with electric field gradients, 2 runs (32 atoms, spin-polarised): 5.6 min (72 k-points) and 8.1 min (120 k-points) on 16 vCPUs (Intel Xeon).", "r²SCAN+rVV10 single point, 2 runs (32 atoms, 96 k-points, spin-polarised): 13 to 17 min each on 16 vCPUs (Intel Xeon).", "Together these used 12 vCPU-hours."]}}